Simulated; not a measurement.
{"formula": "TlCd(NO2)3", "space_group": "R3", "property": "band gap", "method": {"name": "HSE06, without phonons or spin–orbit coupling, but for the values that name the coupling", "program": "dft", "known_error": "In our tests on 56 compounds of Tl, Pb or Bi, HSE06 without spin–orbit coupling missed the measured gap by 0.5 eV on average, and was usually too wide."}, "notes": ["The nitrite ion also absorbs light near 3.5 eV, by an excitation within the ion, which a band gap leaves out (in water at 354 nm: Holliman et al., 2017, Sci. Rep. 7, 11105).", "HSE06's band edges were sought on its k-mesh, at points where the ground state's bands lie at or near their edges, and where its own levels pointed to a narrower gap. So a place that symmetry doesn't fix is usually taken from those bands, and is only rough.", "The change that spin–orbit coupling makes to the gap is from HSE06 made self-consistent with it.", "In our tests on 16 gaps under 4 eV, HSE06 with the coupling was 0.2 eV narrower than measured on average, and it can be 1 eV narrower in an ionic crystal.", "Coordinates of k are in the reciprocal axes of the conventional cell."], "caution": "The crystal's structure or ground state is in some doubt; see the notes after the results.", "structure": {"cell": {"a": 7.615, "c": 9.151}, "sites": [["Tl", "3a", 0, 0, 0], ["Cd", "3a", 0, 0, 0.4758], ["N", "9b", 0.1699, 0.7814, 0.32], ["O", "9b", 0.0013, 0.7671, 0.2945], ["O", "9b", 0.1119, 0.3764, 0.4265]], "relaxed_in": "r²SCAN", "starting_structure": "a calculated one from the Materials Project"}, "values": {"band_gap_eV": 3.85, "gap_type": "indirect", "valence_top_at": "Γ", "conduction_bottom_at": "near k = (0, 0, 0.3)", "least_direct_gap_eV": 3.89, "least_direct_gap_at": "near k = (0.06, 0, 0.15)", "band_gap_with_spin_orbit_eV": 3.67, "gap_type_with_spin_orbit": "indirect, but nearly direct", "least_direct_gap_with_spin_orbit_eV": 3.69}, "ground_state": {"method": "r²SCAN", "program": "dft", "energy_above_hull_meV_per_atom": 106, "band_gap_eV": 2.47, "band_gap_with_spin_orbit_eV": 2.33, "magnetic_order": "none"}, "notes_on_the_results": {"notes": ["At their nearest, the two edges' k-points lie 0.21 Å⁻¹ apart.", "The remaining notes are on the crystal's structure and ground state.", "Learned potentials relaxed some other structures of this formula and put them higher, and DFT didn't calculate them, so one may still be lower."]}, "run_times": {"this_property": ["HSE06 single point with band energies, 2 runs (11 atoms): 14 s (3×3×3 k-mesh, bands at 3 k-points) and 29 s (54 k-points, bands at 4 k-points) on 16 vCPUs (AMD EPYC).", "HSE06+SOC single point with band energies (11 atoms, 3×3×3 k-mesh, bands at 3 k-points): 82 s on 16 vCPUs (AMD EPYC).", "Together these used 33 vCPU-minutes."]}}